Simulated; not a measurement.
{"formula": "BiMn2O5", "space_group": "Pbam", "property": "altermagnetism and spin splitting", "method": {"name": "r²SCAN+U (U = 1.7 eV on Mn)", "program": "dft", "known_error": "Its classing of a given order agreed with a second analysis for all 137 antiferromagnets in our tests, so it is as sure as the calculated order and structure."}, "notes": ["These values belong to the calculated collinear order, which may well not be the real one, and another order would have others.", "The values leave out spin–orbit coupling.", "The remaining notes are on the crystal's structure and ground state.", "In our tests on oxides, the gap in r²SCAN with a U missed measured ones by 0.5 eV on average, and was about as often too wide as too narrow.", "r²SCAN+U can choose the wrong magnetic order, or give one to a crystal that really has none."], "caution": "The crystal's structure or ground state is in some doubt; see the notes after the results.", "values": {"is_altermagnet": false, "largest_spin_moment_within_a_sphere_μB": 3.3, "best_other_order_less_best_altermagnet_meV_per_magnetic_atom": -3.4}, "structure": {"cell": {"a": 7.562, "b": 8.555, "c": 5.785}, "sites": [["Bi", "4g", 0.158, 0.3348, 0], ["Mn", "4e", 0, 0, 0.259], ["Mn", "4h", 0.0927, 0.6503, 0.5], ["O", "4f", 0, 0.5, 0.2859], ["O", "4g", 0.1543, 0.0561, 0], ["O", "4h", 0.1448, 0.0727, 0.5], ["O", "8i", 0.1128, 0.8004, 0.2531]], "relaxed_in": "r²SCAN+U (U = 1.7 eV on Mn)", "starting_structure": "a measured one from the Crystallography Open Database"}, "ground_state": {"method": "r²SCAN+U", "program": "dft", "energy_above_hull_meV_per_atom": 0, "magnetic_order": "antiferromagnetic"}, "notes_on_the_results": {"notes": ["In the calculated order, spins are parallel out to 2.79 Å, and opposed in all of the Mn2–Mn2 pairs at 2.93 Å and in none of the Mn1–Mn1 pairs at 3.00 Å. An element's sites are numbered as they come in the structure. The real crystal's pattern can be another.", "It isn't an altermagnet, since a translation takes one spin's atoms to the other's, which makes the two spins' bands the same at every k-point. Of the orders that were searched, the best altermagnet lies 3.4 meV per Mn higher.", "The remaining notes are on the crystal's structure and ground state.", "An atom of Mn has a shortest bond of 1.88 Å, against 1.73 in the starting structure. So it may have ended in a higher spin state than the real crystal's, and then the structure, moments and gap aren't the real one's."]}}